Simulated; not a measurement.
{"formula": "Fr2NaAlP2", "space_group": "Ibam", "property": "refractive index and optical absorption", "method": {"name": "r²SCAN+rVV10 by independent particles, moved to HSE06's gap, without excitons, local fields, phonons or spin–orbit coupling", "program": "dft", "known_error": "In our tests on 54 crystals with direct gaps over 1.2 eV, it missed the refractive index measured below the gap by 3% on average, while Abbe numbers were about a quarter too high, and absorption near the edge was often only half the measured."}, "notes": ["The onsets share the error of HSE06's gap. In our tests on 150 semiconductors to which it gave 1 to 4 eV, HSE06 missed the measured gap by 0.3 eV on average, and was up to about 1 eV too narrow in ionic ones.", "The remaining notes are on the crystal's structure and ground state.", "Nearly all the compounds of Fr from which the hull is built are copies of like elements' compounds, so a missing competing phase is likelier than usual.", "The gap in r²SCAN+rVV10 is typically 20 to 30% too narrow, by our tests."], "caution": "Some of these results are doubtful; see the notes after them.", "values": {"refractive_index_at_long_wavelengths": 2.56, "electronic_permittivity": 6.57, "refractive_index_at_589_nm": 2.96, "refractive_index_at_589_nm_by_polarisation": {"along a": 2.98, "along b": 2.86, "along c": 3.03}, "birefringence_at_long_wavelengths": 0.077, "birefringence_at_589_nm": 0.167, "abbe_number": null, "onset_of_direct_absorption_at_1_per_μm_eV": 2.22, "onset_above_band_gap_eV": 0.3, "onset_of_direct_absorption_at_10_per_μm_eV": 2.6, "direct_absorption_at_589_nm_per_μm": 0, "efficiency_of_an_ideal_solar_cell_0.5_μm_thick_by_direct_absorption_percent": 15.3}, "structure": {"cell": {"a": 6.713, "b": 16.693, "c": 6.378}, "sites": [["Fr", "8j", 0.2267, 0.1742, 0], ["Na", "4a", 0, 0, 0.25], ["Al", "4b", 0.5, 0, 0.25], ["P", "8j", 0.1967, 0.4224, 0]], "relaxed_in": "r²SCAN+rVV10", "starting_structure": "a guess, made by putting other elements into another crystal's structure, with its cell estimated from like compounds, by learned potentials and a fit to DFT's volumes"}, "ground_state": {"method": "r²SCAN+rVV10", "program": "dft", "energy_above_hull_meV_per_atom": 0, "magnetic_order": "none"}, "notes_on_the_results": {"notes": ["Every transition is moved up by 0.22 eV, which makes the least direct gap 2.14 eV, as in HSE06. The band gap in HSE06 is 1.92 eV, and without phonons nothing is absorbed between the two.", "The transition across r²SCAN+rVV10's least direct gap, at Γ, is allowed: its Kane energy 2|p|²/m is 2.73 eV, as a mean over polarisations (8.2 along a, 0.00 along b and 0.00 along c). Another strong transition lies only 0.04 eV higher, and isn't counted.", "Some polarisation reaches 1 per μm at 2.17 eV, and at 2.45 eV all of them do, a spread of 0.29 eV. By axis, it is first reached at 2.17 eV along a, 2.45 eV along b and 2.21 eV along c.", "Up to 9 eV, the mean ε₂, smoothed by 0.1 eV, has a peak of 11 at 4.8 eV.", "The mean index rises by 0.4684 from 656 to 486 nm, for an Abbe number of 4.2, which doesn't count, since the crystal absorbs at or near those wavelengths.", "Sunlight (AM1.5G) offers 16.4 mA/cm² above the band gap of 1.92 eV, of which a film 500 nm thick on a mirror, with no reflection at its front, absorbs 10.3 by direct transitions. With only the radiative loss of a perfect absorber with that gap, a film's efficiency would be 15.3%.", "Spin–orbit coupling, which is left out, narrows the least direct gap by 0.06 eV, and may move the onsets by as much. The absorption at 589 nm could then be much stronger."]}, "run_times": {"this_property": ["HSE06 single point with band energies (12 atoms, 32 k-points, bands at 7 k-points): 21 s on 32 vCPUs (Intel Xeon).", "r²SCAN+rVV10 single point with independent-particle optics, 2 runs (12 atoms, 72 k-points): 38 s (1 k-point for the optics, 23 empty bands) and 6.5 min (63 empty bands, k·p interpolation between the k-points) on 4 vCPUs (Intel Xeon).", "Together these used 40 vCPU-minutes."]}}